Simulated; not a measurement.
{"formula": "TlSrFeCl5", "space_group": "C2/c", "property": "relaxed structure and formation energy", "method": {"name": "r²SCAN+U+rVV10 (U = 2.5 eV on Fe)", "program": "our DFT code", "known_error": "On oxides and halides with a U in our tests, it missed measured formation enthalpies by 0.03 eV per atom and volumes by 2% on average. Its competing phases and elements may have used any of our builds. Put on one zero, their energies agreed within 0.13 meV per atom in nine of ten, but about one magnetic run in fifty ended in another state."}, "notes": ["A learned potential took the relaxation's first steps, and DFT finished it. No distortion of lower symmetry was looked for, except any that an order of spins or orbitals brings, so the crystal may be unstable against one.", "The values with spin–orbit coupling rest on a further run, with no atom moved and the spins started along c. All the others leave it out. In our tests on six compounds, our DFT code and VASP differed by 0.01 eV per atom on average in the coupling's effect on the formation energy.", "The hull is built from a list of measured and predicted phases of these elements, in the same method. Most of those were relaxed by a learned potential and then loosely by DFT, which in a few left the potential's cell as it was.", "The energies of the metals with a U, and of O₂, F₂ and Cl₂, each have a shift that is fitted to measured formation enthalpies.", "A label such as Cl1 counts that element's sites, in the structure's order.", "Our list of phases has no other structure of this formula, so none was compared.", "In our tests on five chlorides and bromides, the gap in r²SCAN with a U was up to 1.5 eV too narrow.", "r²SCAN+U+rVV10 can choose the wrong magnetic order, or give one to a crystal that really has none."], "caution": "Some of these results are doubtful; see the notes after them.", "structure": {"cell": {"a": 8.825, "b": 12.257, "c": 9.783, "beta": 111.66}, "sites": [["Tl", "4e", 0, 0.3513, 0.25], ["Sr", "4a", 0, 0, 0], ["Fe", "4e", 0, 0.6796, 0.25], ["Cl", "4e", 0, 0.1065, 0.25], ["Cl", "8f", 0.1266, 0.2102, 0.6301], ["Cl", "8f", 0.1667, 0.4271, 0.9454]], "relaxed_in": "r²SCAN+U+rVV10 (U = 2.5 eV on Fe)", "before_relaxation": {"source": "a calculated one from the Alexandria database", "space_group": "C2/c", "cell": {"a": 9.211, "b": 12.347, "c": 10.245, "beta": 113.44}, "sites": [["Tl", "4e", 0, 0.3443, 0.25], ["Sr", "4a", 0, 0, 0], ["Fe", "4e", 0, 0.6824, 0.25], ["Cl", "4e", 0, 0.0967, 0.25], ["Cl", "8f", 0.121, 0.2098, 0.6381], ["Cl", "8f", 0.169, 0.4301, 0.925]]}}, "values": {"formation_energy_eV_per_atom": -1.739, "energy_above_hull_meV_per_atom": 101, "band_gap_eV": 2.9, "gap_is_direct": false, "least_direct_gap_eV": 2.95, "density_g_per_cm3": 3.55, "volume_Å3_per_atom": 30.73, "magnetic_order": "ferromagnetic", "kind_of_order_is_decided_in_this_method": false, "net_moment_μB_per_formula_unit": 4.0, "formation_energy_with_spin_orbit_eV_per_atom": -1.715, "band_gap_with_spin_orbit_eV": 2.88, "dimensions_of_bonding": 3, "is_polar": false, "nearest_neighbours_Å": {"Fe–Cl": 2.33, "Sr–Cl": 2.77, "Tl–Cl": 3.0}, "neighbours": {"Tl": "5 Cl (1 at 3.00, 2 at 3.15 and 2 at 3.34 Å) [4 more Cl at 3.87 to 3.89 Å]", "Sr": "6 Cl (2 at 2.77, 2 at 2.91 and 2 at 2.93 Å) [SrCl₆ octahedron, angles 81 to 99°]", "Fe": "4 Cl at 2.33 Å [FeCl₄ tetrahedron, angles 101 to 118°]", "Cl1": "2 Sr at 2.77 Å and 1 Tl at 3.00 Å", "Cl2": "1 Fe at 2.33 Å, 1 Sr at 2.91 Å and 1 Tl at 3.15 Å", "Cl3": "1 Fe at 2.33 Å, 1 Sr at 2.93 Å and 1 Tl at 3.34 Å"}, "lowest_mixture_of_other_formulas": [{"formula": "TlFeCl3", "space_group": "Pnma", "share_of_atoms": 0.625, "formation_energy_eV_per_atom": -1.23, "structure_is_by_analogy": true}, {"formula": "SrCl2", "space_group": "Pnma", "share_of_atoms": 0.375, "formation_energy_eV_per_atom": -2.857, "structure_is_by_analogy": true}], "energy_above_that_mixture_meV_per_atom": 101}, "notes_on_the_results": {"notes": ["The lowest orders that were compared lie within 1 meV per magnetic atom of each other, so in this method the crystal would order only below about 10 K, if at all, unless other pairs of spins couple more strongly.", "Through its 5 Cl, Tl shares edges with 2 Sr and 1 Fe, and corners with 2 Sr and 2 Fe. Through its 6 Cl, Sr shares edges with 2 Tl, and corners with 2 Tl, 2 Sr (Sr–Cl–Sr 124°) and 4 Fe. Through its 4 Cl, Fe shares an edge with 1 Tl, and corners with 2 Tl and 4 Sr.", "The formation energy is relative to hcp Tl, fcc Sr (ferromagnetic in r²SCAN+rVV10, unlike the real metal; the moments lower that metal by about 8 meV per Sr atom), Fe's fitted energy and Cl₂'s fitted energy.", "The SrCl₂ in the mixture lies 9 meV per atom below a measured form, which is in space group Fm-3m (COD 1541509).", "The magnetic order is undecided, since the lowest states are too close to rank with confidence.", "The gap depends on the order: in r²SCAN+U+rVV10 and on the same k-points, another state, with opposed spins and no net moment, has a gap that is 0.08 eV wider.", "Occupations of the d shells' natural orbitals, out of 1 for each spin, with U = 2.5 eV on Fe: Fe, majority 1.00 × 4, 0.99 and minority 0.99, 0.10, 0.09, 0.06, 0.05.", "The electrons with a U may settle in several states, and this is the lowest that a search found in this cell.", "The band gap is indirect, from the zone-boundary point k = (0, 1, 0) to the zone-boundary point k = (0.5, 0.5, −0.5). Both edges of the gap belong to the minority spin. The least direct gap within one spin lies at a point near k = (0.22, 1, −0.31). Here k is in the reciprocal axes of the conventional cell."]}, "run_times": {"relaxation_and_ground_state": ["The learned potential PET-OMat, first guess at the structure, which DFT may not use (16 atoms): 11 s on 4 vCPUs (AMD EPYC).", "Our DFT code, r²SCAN+U+rVV10 single point, 16 runs (spin-polarised): from 9 s (16 atoms, 3×3×3 k-mesh) to 44 s (32 atoms, 18 k-points, light settings) on 16 vCPUs, summing to 4.2 min.", "Our DFT code, r²SCAN+U+rVV10 single point, 3 runs (16 atoms, light settings): from 10 s (3×3×3 k-mesh) to 21 s (12 k-points, spin-polarised) on 4 vCPUs (Intel Xeon), summing to 44 s.", "Our DFT code, r²SCAN+U+rVV10 search for the lowest filling of the orbitals, 2 runs (16 atoms, 9 k-points, spin-polarised, light settings): 32 s to 5.0 min each on 4 vCPUs (Intel Xeon).", "Our DFT code, r²SCAN+U+rVV10 relaxation, 3 runs (16 atoms, spin-polarised): from 31 s to 48 s (both of those: 96 k-points, 2 steps) on 16 vCPUs (Intel Xeon), summing to 1.9 min.", "Our DFT code, r²SCAN+U+rVV10 single point with band energies, 3 runs (16 atoms, spin-polarised): from 9 s (16 k-points, bands at 16 k-points) to 39 s (96 k-points, bands at 34 k-points) on 16 vCPUs (Intel Xeon), summing to 83 s.", "Our DFT code, r²SCAN+U+rVV10+SOC single point with band energies (16 atoms, 16 k-points, bands at 16 k-points): 37 s on 16 vCPUs (Intel Xeon).", "Together these used 2.6 vCPU-hours."]}}